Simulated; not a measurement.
{"formula": "YAuAl3", "space_group": "Pnma", "property": "optical response and colour of a metal", "method": {"name": "r²SCAN", "program": "dft", "known_error": "In our tests on 21 metals, its reflectance near 633 nm missed the measured one by 4 percentage points in the median, but by 19 to 28 in copper, TiN and AuAl₂, and in an earlier test by 38 in VN."}, "notes": ["The spectrum is that of independent particles, without local fields or spin–orbit coupling. The free electrons' damping isn't calculated, but taken as 0.1 eV. The transitions between bands are smeared by 0.1 eV, and their lifetimes, which would smooth peaks and dips, are left out.", "A reflectance is a flat surface's at normal incidence, and the colour is that of its mirror reflection in daylight. They and ε are means over polarisations. The film is free-standing and has that mean ε, and the sunlight is AM1.5G. The sphere is far smaller than the wavelength, and a value for a range is a mean over photon energy.", "r²SCAN puts the filled d bands of Au too high, so any transitions from them begin too low, in a true metal by some tenths of an eV.", "The lowest plasmon is taken as the first energy at which ε₁ rises through zero with an ε₂ under 2, or under 5 if that zero is sharp. The strongest peak of energy loss can lie far higher. Over 8 eV ε₁ often grazes zero, so the plasmon can be many eV wide, and another zero could have counted. Its energy hasn't been tested against measurement."], "structure": {"cell": {"a": 8.399, "b": 4.2, "c": 10.956}, "sites": [["Y", "4c", 0.1811, 0.25, 0.006], ["Au", "4c", 0.104, 0.25, 0.3622], ["Al", "4c", 0.0731, 0.25, 0.5968], ["Al", "4c", 0.3685, 0.25, 0.7093], ["Al", "4c", 0.393, 0.25, 0.3005]], "relaxed_in": "r²SCAN", "starting_structure": "a calculated one from the Alexandria database"}, "values": {"unscreened_plasma_energy_of_free_electrons_eV": 3.39, "least_unscreened_plasma_energy_over_polarisations_eV": 2.52, "polarisation_of_plasmon_and_onset": "along b", "lowest_plasmon_eV": 14.7, "interband_onset_eV": null, "reflectance_percent": {"450 nm": 57, "550 nm": 58, "633 nm": 57, "650 nm": 57}, "permittivity_at_633_nm": {"ε1": 3.4, "ε2": 29}, "interband_ε2": {"0.5 eV": 42, "0.75 eV": 39, "1 eV": 36, "1.25 eV": 32, "1.5 eV": 28, "2 eV": 28, "3 eV": 21, "5 eV": 6.6}, "colour_CIELAB": {"L*": 81, "a*": 0, "b*": 0, "C*": 0}, "sunlight_absorbed_by_an_opaque_piece_percent": 41, "daylight_through_a_10_nm_film_percent": 16, "width_of_hyperbolic_range_eV": 0.0, "absorption_of_a_small_sphere_in_water_um2_per_um3": {"400 to 700 nm": 11, "700 to 1350 nm": 4.4}, "mean_interband_ε2_from_800_to_2500_nm": 35}, "ground_state": {"method": "r²SCAN", "program": "dft", "energy_above_hull_meV_per_atom": 98, "magnetic_order": "none"}, "notes_on_the_results": {"notes": ["The free electrons' plasma energy is 3.39 eV (2.8 along a, 4.5 along b and 2.5 along c). The plasmon is given for light polarised along b, where the crystal conducts best. That polarisation's ε₁ first rises through zero at 1.06 eV, but with an ε₂ of 23 that is too damped to count as a plasmon. The lowest zero that is sharp, or has little loss, is the plasmon at 14.70 eV.", "For light polarised along b, the ε₂ of the transitions between bands is already over 1 at 0.3 eV, the lowest energy that is looked at, so no onset is given. A clear window, in which it stays under 1 just above the plasmon, is looked for only where the plasmon lies under 5 eV.", "At 633 nm, by axis, ε is −0.61 + 36i along a, 7.3 + 22i along b and 3.5 + 28i along c. Depending on the polarisation, it reflects 63% along a, 51% along b and 57% along c, a contrast of 12 points.", "The absorption of a small sphere of it in water has no strong, clear peak between 0.5 and 5 eV, but rises to 72 μm² per μm³ by 5 eV. The sphere's plasmon needs ε₁ near −3.5 and a small ε₂.", "From 1.95 eV to 2.83 eV, ε₁ is negative for one polarisation and positive for another, and that is the widest of several such stretches. But to count as hyperbolic it has to be larger in size than ε₂ in both, and no such range is 0.05 eV wide. Within that stretch it comes nearest at 2.32 eV, where ε is −2.9 + 28i along a, 3.7 + 25i along b and −3.3 + 23i along c.", "The remaining notes are on the crystal's structure and ground state.", "The crystal lies 98 meV per atom above another structure of this formula, one built by analogy with a form of CeAuAl₃, in space group I4mm."]}, "run_times": {"this_property": ["r²SCAN single point with independent-particle optics (20 atoms, 168 k-points, 84-point k-mesh for the optics, 212 bands, k·p interpolation between the k-points): 54 s on 16 vCPUs (Intel Xeon)."]}}